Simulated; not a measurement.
{"property": "core-level binding energies and their shifts (XPS)", "molecule": "SiF2", "molecule_name": "silicon difluoride", "structure_from": "One conformer of a single free molecule, which r²SCAN+rVV10 in our DFT code relaxed from the learned potential OrbMol's. Some such vapours are largely dimers, and some of these compounds may never have been made.", "series": ["Core levels of SiFx, as free molecules, changing the number of F"], "definition": "A binding energy is the energy that takes one electron out of that atom's core shell, with the other electrons relaxed and the nuclei held, as in the main line of an X-ray photoelectron spectrum (XPS). It counts from the vacuum level. A shift is this line less the other, so that a positive one is a higher binding energy. Its initial-state part is the change in the depth of the shell's Kohn–Sham level without a hole, and its final-state part is the rest, which is negative where the hole is better screened. Satellites, multiplets and vibrations are left out.", "method": "Plane-wave PAW DFT in VASP 6.6.1, in r²SCAN, HSE06, RPBE and PBEsol, all on that one structure, with a cutoff of 450 eV, real-space projectors, Gaussian smearing of 0.05 eV and a cube 13 Å wide, with the Coulomb kernel cut off. The PAW files are Si_GW and F. Each energy is the difference of two self-consistent total energies, with and without the hole (ΔSCF). The hole is spherical and has no spin, and the rest of the core is frozen. The runs have no spin. The electron leaves the molecule. With a hole the bands' fillings are held, with few or no empty bands, so VASP's warnings of too few bands and of their order are expected. The energy is minimised until a step gains under 3 meV, or for at most 40 steps (twice, if those still gain over 30), in PBEsol from the ground state's orbitals, and then in each other functional from the last one's. That aims at the state which grows out of the ground state, though where the hole pulls an empty level down, electrons can drift into it. Charges are Bader's, from critic2, and count the hole's own. They're only a rough guide to a shift, since a hole makes its atom's basin swell, and the border between two atoms of one element moves easily.", "scale": "The calculation gives only differences, so each functional is made to match one measured line of each element, which no shift depends on: Si 2p3/2 at 107.1 eV in SiH4 gas (our estimate from the 107.3 eV that Ozaki et al., 2016 give for Si 2p, which we take for the doublet's centre); F 1s at 694.31 eV in HF gas (as given by Beach, 1985).", "known_errors": "Our lab check was on free molecules. r²SCAN missed 90 measured shifts between two gases or two atoms of one by 0.14 eV on average, or 7% of their mean size (HSE06 by 0.16 eV, RPBE by 0.21 eV and PBEsol by 0.17 eV), and by 0.8 at most, and had the right sign in 86 of the 86 of 0.2 eV or more. That met our own marks. On the molecules by which we chose the PAW files, r²SCAN's shifts differed on average from those of all-electron PySCF, whose whole core relaxes, by 0.18 eV for Si (7%; 6 molecules; 0.11 eV in the final-state part alone) and 0.03 eV for F (3%; 8 molecules; 0.01 eV in the final-state part alone). A line also depends on its structure: bonds 0.02 Å shorter moved one molecule's Hf 4f by 0.22 eV.", "second_code": "PySCF repeated the shifts on the same structures, also with a spherical hole that has no spin, but always in the line's own shell, and with the whole core relaxed. Its r²SCAN has all electrons, scalar relativity (X2C), and Dyall's triple-zeta basis, with its core functions on the hole's atom. That missed 84 of our check's measured shifts by 0.14 eV on average, or 7%, where VASP's r²SCAN missed them by 0.13. Its CCSD(T) correlates the valence of a Hartree–Fock state, in which our own script holds the hole as a fixed potential. It has no relativity, and def2-TZVP, which is uncontracted on the hole's atom. That missed 59 of our check's measured shifts by 0.07 eV on average, or 3%, where VASP's r²SCAN missed them by 0.10.", "lines": [{"line": "Si 2p3/2", "atom": "Si1", "which_is": "Si bonded to 2 F", "atoms_like_it_with_itself": 1, "bond_lengths_ang": {"F": [1.6, 1.6]}, "binding_energy_eV": {"r²SCAN": 110.2, "HSE06": 110.35, "RPBE": 110.04, "PBEsol": 110.19}, "shifts": [{"from": "free SiH4's Si bonded to 4 H", "eV": {"r²SCAN": 3.1, "HSE06": 3.25, "RPBE": 2.94, "PBEsol": 3.09}, "initial-state_part_in_r²SCAN_eV": 2.12, "final-state_part_in_r²SCAN_eV": 0.98}], "that_shift_in_PySCF": {"eV": {"r²SCAN": 2.8, "CCSD(T)": 2.82}}, "in_r²SCAN": {"bader_charge_without_and_with_the_hole_e": [1.7, 2.27]}}, {"line": "F 1s", "atom": "F2", "which_is": "F bonded to Si", "atoms_like_it_with_itself": 2, "bond_lengths_ang": {"Si": [1.6]}, "binding_energy_eV": {"r²SCAN": 693.21, "HSE06": 693.11, "RPBE": 693.05, "PBEsol": 693.21}, "shifts": [{"from": "free HF's F bonded to H", "eV": {"r²SCAN": -1.1, "HSE06": -1.2, "RPBE": -1.26, "PBEsol": -1.1}, "initial-state_part_in_r²SCAN_eV": 0.48, "final-state_part_in_r²SCAN_eV": -1.58}], "that_shift_in_PySCF": {"eV": {"r²SCAN": -1.09, "CCSD(T)": -1.08}}, "in_r²SCAN": {"bader_charge_without_and_with_the_hole_e": [-0.85, -0.03]}}], "agreement_of_the_functionals": {"shifts_whose_sign_they_agree_on": 2, "shifts_whose_sign_they_disagree_on": 0, "their_mean_span": "0.24 eV, or 12% of the shifts' mean size"}, "structure": {"about": "In Å. The atoms with lines are numbered.", "atoms": ["Si1 0.00 0.00 0.00", "F2 1.00 -0.89 0.87", "F 0.88 0.23 -1.32"]}, "run_times": ["a molecule's ground state and core hole in PySCF, in r²SCAN, 2 runs (3 atoms): 25 to 27 s each on 16 vCPUs (AMD EPYC, Intel Xeon).", "a molecule's ground state and core hole in PySCF, in CCSD(T), 2 runs (3 atoms): 32 to 54 s each on 16 vCPUs (Intel Xeon)."]}